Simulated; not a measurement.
{"formula": "MgAgAl", "space_group": "Imma", "property": "electric field gradients and quadrupole couplings", "method": {"name": "r²SCAN", "program": "dft", "known_error": "In our tests on 74 crystals, 83 quadrupole couplings of various elements lay typically 10% from the measured ones, and within 25% four times in five, though small ones can be far off."}, "notes": ["The gradients are for atoms at rest. Vzz is the tensor's principal value of largest size. A coupling is the size of eQVzz/h, for the isotope's tabulated quadrupole moment Q (Stone, IAEA, INDC(NDS)-0833, 2021)."], "caution": "Some of these results are doubtful; see the notes after them.", "values": {"sites": {"Mg": {"Vzz_1e21_V_per_m2": -0.31, "asymmetry": 0.69, "isotope": "25Mg", "quadrupole_coupling_size_MHz": 1.48, "highest_NQR_line_MHz": 0.413}, "Ag": {"Vzz_1e21_V_per_m2": -3.51, "asymmetry": 0.14}, "Al": {"Vzz_1e21_V_per_m2": -1.1, "asymmetry": 0.42, "Vzz_axis": "at 34° to its shortest bond (to Ag)", "isotope": "27Al", "quadrupole_coupling_size_MHz": 3.91, "highest_NQR_line_MHz": 1.14}}}, "structure": {"cell": {"a": 5.33, "b": 5.5, "c": 7.388}, "sites": [["Mg", "4e", 0, 0.25, 0.6253], ["Ag", "4a", 0, 0, 0], ["Al", "4c", 0.25, 0.25, 0.25]], "relaxed_in": "r²SCAN", "starting_structure": "a calculated one from the Alexandria database"}, "ground_state": {"method": "r²SCAN", "program": "dft", "energy_above_hull_meV_per_atom": 15, "magnetic_order": "none"}, "notes_on_the_results": {"notes": ["By Löwdin's projections, Al's p orbital along the axis of Vzz holds 0.95 electrons, and the two across it 1.09 each on average. These counts move charge from anions to cations, so they compare only between sites with like neighbours, and to about 0.03 electron. In our tests an imbalance of under 0.2 electron followed the gradient poorly.", "At Mg and Ag, a coarser mesh of k-points may change the gradient by up to a quarter, or by 0.04 × 10²¹ V/m² where it is small.", "The remaining notes are on the crystal's structure and ground state.", "The crystal lies 15 meV per atom above another structure of this formula, one from our own calculations in space group Cmcm."]}, "run_times": {"this_property": ["r²SCAN single point with electric field gradients (6 atoms, 3,888 k-points): 12 s on 16 vCPUs (AMD EPYC).", "r²SCAN single point with electric field gradients (6 atoms, 12×12×12 k-mesh): 17 s on 4 vCPUs (AMD EPYC).", "r²SCAN single point (6 atoms, 10×10×10 k-mesh): 18 s on 4 vCPUs (AMD EPYC).", "Together these used 5.5 vCPU-minutes."]}}